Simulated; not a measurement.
{"formula": "MgFe2O4", "space_group": "Imma", "property": "surface energy and band edges", "of": {"face": "(0 1 1)", "terminations": ["Mg, with Fe at 0.63 Å beneath it as cut", "Fe, with 4 O at 0.64 Å beneath it as cut"]}, "method": {"name": "r²SCAN+U (U = 2.5 eV on Fe) on a slab, with HSE06 for the band edges that are marked so", "program": "dft"}, "notes": ["The cut breaks 9.9 Mg–O (2.06 to 2.08 Å) and 6.6 Fe–O (1.91 Å) bonds per nm², for the two new faces together.", "The slab's two sides differ, so its energy and stress are their means, and any pair of numbers is in the order of the terminations.", "With a U, the d or f electrons at a face may have several states, and no other was sought.", "The slab is bare and stoichiometric. A learned potential (PET-OMat) chose its cut and starting positions, from which r²SCAN+U relaxed it, with its middle held.", "The remaining notes are on the crystal's structure and ground state.", "In our tests on oxides, the gap in r²SCAN with a U missed measured ones by 0.5 eV on average, and was about as often too wide as too narrow.", "r²SCAN+U can choose the wrong magnetic order, or give one to a crystal that really has none."], "caution": "Some of these results are doubtful; see the notes after them.", "values": {"mean_surface_energy_J_per_m2": null, "ionisation_energy_eV": null, "electron_affinity_eV": null}, "structure": {"cell": {"a": 5.928, "b": 5.93, "c": 8.367}, "sites": [["Mg", "4a", 0, 0, 0], ["Fe", "4c", 0.25, 0.25, 0.25], ["Fe", "4e", 0, 0.25, 0.6194], ["O", "8h", 0, 0.0133, 0.2483], ["O", "8i", 0.2406, 0.25, 0.0117]], "relaxed_in": "r²SCAN+U (U = 2.5 eV on Fe)", "starting_structure": "a calculated one from the Materials Project", "slab": {"atoms": 70, "thickness_A": 24.2, "surface_cell": {"a": 5.92, "b": 5.92, "gamma": 60.1}}}, "ground_state": {"method": "r²SCAN+U", "program": "dft", "energy_above_hull_meV_per_atom": 0, "magnetic_order": "ferrimagnetic"}, "notes_on_the_results": {"notes": ["The slab, or the cell that it's set against, may not have kept the crystal's state of spins and orbitals, since the slab has under a quarter of that cell's gap. So its figures are unreliable, and none is given as a value."], "on_the_method": {"known_error": "None applies, since it gives no value."}}, "run_times": {"this_property": ["The learned potential PET-OMat, first guess at the structure, which DFT may not use (14 atoms): 9 s on 4 vCPUs (AMD EPYC).", "The learned potential PET-OMat, screening and relaxations of candidate slabs, 3 runs (at most 96 atoms): from 2.2 min (1 face) to 5.3 min (12 faces) on 16 vCPUs, summing to 12 min.", "r²SCAN+U single point, 26 runs (spin-polarised): from 19 s (28 atoms, 40 k-points) to 51 min (70 atoms, 100 k-points, cell with vacuum) on 16 vCPUs (Intel Xeon), summing to 2.3 h.", "r²SCAN+U single point, 4 runs (14 atoms, spin-polarised): from 23 s (80 k-points) to 54 s (225 k-points) on 4 vCPUs (Intel Xeon), summing to 2.3 min.", "r²SCAN+U relaxation in a fixed cell, 11 runs (spin-polarised, cell with vacuum): from 36 s (42 atoms, 9 k-points, 5 steps) to 14 min (140 atoms, 9 k-points, 6 steps) on 16 vCPUs (Intel Xeon), summing to 44 min.", "r²SCAN+U single point with band energies, 5 runs (spin-polarised, cell with vacuum): from 6.5 min (70 atoms, 16 k-points, bands at 28 k-points) to 19 min (140 atoms, 16 k-points, bands at 16 k-points) on 16 vCPUs (Intel Xeon), summing to 54 min.", "r²SCAN+U single point with band energies (14 atoms, 48 k-points, bands at 1 k-point, spin-polarised): 14 s on 4 vCPUs (Intel Xeon).", "HSE06 single point, 6 runs (spin-polarised): from 19 s (14 atoms, 48 k-points) to 16 min (84 atoms, 6 k-points, cell with vacuum) on 16 vCPUs (Intel Xeon), summing to 46 min.", "Together these used 79 vCPU-hours.", "These runs were for 6 cuts of its faces together."]}}